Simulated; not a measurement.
{"formula": "SrFeO2Br", "space_group": "C2/m", "property": "Bader charges", "method": {"name": "r²SCAN+U (U = 2.5 eV on Fe), with Bader's analysis of the density", "program": "our DFT code", "known_error": "In our tests on over 100 crystals, our DFT code's and VASP's mean charges of an element differed by 0.01 e in the median, and by about 0.3 e at most, in perchlorates, where our DFT code's match a calculation with all the electrons."}, "notes": ["A Bader charge is not an oxidation state: in a salt it's usually smaller, and in an alloy it also counts how the atoms share the space.", "Our own script averages the atoms' charges, and gives any maximum of the density on a bond between two like atoms of a non-metal or metalloid to those atoms.", "The remaining notes are on the crystal's structure and ground state.", "In our tests on oxides, the gap in r²SCAN with a U missed measured ones by 0.5 eV on average, and was about as often too wide as too narrow.", "r²SCAN+U can choose the wrong magnetic order, or give one to a crystal that really has none."], "caution": "The crystal's structure or ground state is in some doubt; see the notes after the results.", "structure": {"cell": {"a": 10.238, "b": 3.959, "c": 9.675, "beta": 102.49}, "sites": [["Sr", "4i", 0.1024, 0, 0.2764], ["Fe", "4i", 0.3622, 0, 0.9996], ["O", "4i", 0.183, 0, 0.0432], ["O", "4i", 0.4783, 0, 0.8573], ["Br", "4i", 0.1629, 0, 0.6241]], "relaxed_in": "r²SCAN+U (U = 2.5 eV on Fe)", "starting_structure": "a calculated one, made by putting other elements into a structure from the Materials Project or the Crystallography Open Database and relaxing it with the learned potential PET-OMat"}, "values": {"mean_charges_e": {"Sr": 1.61, "Fe": 1.85, "O": -1.32, "Br": -0.8}, "mean_basin_volumes_Å3": {"Sr": 18.1, "Fe": 9.1, "O": 15.1, "Br": 38.2}}, "ground_state": {"method": "r²SCAN+U", "program": "our DFT code", "energy_above_hull_meV_per_atom": 19, "magnetic_order": "antiferromagnetic"}, "notes_on_the_results": {"notes": ["The remaining notes are on the crystal's structure and ground state.", "In its magnetic order, a distortion shifts atoms by up to 0.01 Å, which is averaged out in the structure that is given."]}, "run_times": {"this_property": ["Our DFT code, r²SCAN+U single point with Bader charges (20 atoms, 112 k-points, spin-polarised): 47 s on 16 vCPUs (AMD EPYC)."]}}